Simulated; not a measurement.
{"formula": "MnAu14Al", "space_group": "P4/mmm", "property": "Bader charges", "method": {"name": "r²SCAN, with Bader's analysis of the density", "program": "our DFT code", "known_error": "In our tests on over 100 crystals, our DFT code's and VASP's mean charges of an element differed by 0.01 e in the median, and by about 0.3 e at most, in perchlorates, where our DFT code's match a calculation with all the electrons."}, "notes": ["Sites are numbered by element in the order of the structure's list, and are given only where an element's atoms differ by 0.05 e or more.", "A Bader charge is not an oxidation state: in a salt it's usually smaller, and in an alloy it also counts how the atoms share the space.", "Our own script averages the atoms' charges, and gives any maximum of the density on a bond between two like atoms of a non-metal or metalloid to those atoms.", "Electrons between the atoms, as in an electride, count as an atom's unless the density has a maximum there.", "The values leave out spin–orbit coupling.", "The remaining notes are on the crystal's structure and ground state.", "r²SCAN can give a metal moments that are too large, or that the real one lacks, and can choose the wrong order."], "values": {"mean_charges_e": {"Mn": 1.1, "Au": -0.2, "Al": 1.75}, "charges_of_unlike_sites_e": {"Au1": -0.05, "Au2": -0.05, "Au3": -0.03, "Au4": -0.37, "Au5": -0.24}, "mean_basin_volumes_Å3": {"Mn": 11.0, "Au": 18.3, "Al": 7.9}}, "structure": {"cell": {"a": 5.788, "c": 8.223}, "sites": [["Mn", "1a", 0, 0, 0], ["Au", "1b", 0, 0, 0.5], ["Au", "1d", 0.5, 0.5, 0.5], ["Au", "2e", 0, 0.5, 0.5], ["Au", "2f", 0, 0.5, 0], ["Au", "8r", 0.2511, 0.2511, 0.2417], ["Al", "1c", 0.5, 0.5, 0]], "relaxed_in": "r²SCAN", "starting_structure": "a calculated one from the Alexandria database"}, "ground_state": {"method": "r²SCAN", "program": "our DFT code", "energy_above_hull_meV_per_atom": 22, "magnetic_order": "antiferromagnetic"}, "notes_on_the_results": {"notes": ["The remaining notes are on the crystal's structure and ground state.", "The crystal's relaxation began in space group Amm2 with 16 atoms in the primitive cell, and ended within 0.03 Å of the higher symmetry of space group P4/mmm."]}, "run_times": {"this_property": ["Our DFT code, r²SCAN single point with Bader charges (32 atoms, 288 k-points, spin-polarised): 6.1 min on 16 vCPUs (Intel Xeon)."]}}